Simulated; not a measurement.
{"formula": "Mn2NbS6", "space_group": "C2/m", "property": "relaxed structure and formation energy", "method": {"name": "r²SCAN+rVV10", "program": "dft", "known_error": "On layered crystals in our tests, it missed measured formation enthalpies by 0.08 eV per atom and volumes by 1.9% on average. Its competing phases and elements may have used any of our builds. Put on one zero, their energies agreed within 0.13 meV per atom in nine of ten, but about one magnetic run in fifty ended in another state."}, "notes": ["The hull is built from a list of measured and predicted phases of these elements, in the same method. Most of those were relaxed by a learned potential and then loosely by DFT, which in a few left the potential's cell as it was.", "In our tests the cohesive energies of 22 transition metals missed by 0.4 eV per atom on average, and a compound carries its elements' errors in proportion.", "The states at the Fermi level are averaged over about 0.1 eV.", "A label such as S1 counts that element's sites, in the structure's order.", "The formation energy is relative to antiferromagnetic δ-Mn (lower in r²SCAN+rVV10 than its usual form), bcc Nb and orthorhombic S₈.", "Our list of phases has no other structure of this formula, so none was compared.", "Without a U, r²SCAN+rVV10 can turn an insulating sulfide or selenide with moments into a metal, as r²SCAN did GaV₄S₈ in our tests, though most such metals had no gap in HSE06 either.", "r²SCAN+rVV10 can give a metal moments that are too large, or that the real one lacks, and can choose the wrong order."], "caution": "Some of these results are doubtful; see the notes after them.", "structure": {"cell": {"a": 14.787, "b": 3.35, "c": 7.208, "beta": 107.75}, "sites": [["Mn", "4i", 0.3343, 0, 0.6698], ["Nb", "2a", 0, 0, 0], ["S", "4i", 0.1697, 0, 0.557], ["S", "4i", 0.1748, 0, 0.1084], ["S", "4i", 0.499, 0, 0.2502]], "relaxed_in": "r²SCAN+rVV10", "before_relaxation": {"source": "a calculated one from the Alexandria database", "space_group": "C2/m", "cell": {"a": 15.463, "b": 3.349, "c": 7.913, "beta": 113.77}, "sites": [["Mn", "4i", 0.3353, 0, 0.6721], ["Nb", "2a", 0, 0, 0], ["S", "4i", 0.1711, 0, 0.5372], ["S", "4i", 0.1746, 0, 0.1277], ["S", "4i", 0.4995, 0, 0.2306]]}}, "values": {"formation_energy_eV_per_atom": -0.894, "energy_above_hull_meV_per_atom": 58, "cohesive_energy_eV_per_atom": 4.47, "band_gap_eV": 0.0, "states_at_fermi_level_per_eV_per_atom": 0.3, "unenhanced_sommerfeld_coefficient_mJ_per_K2_per_mol_of_atoms": 0.71, "density_g_per_cm3": 3.86, "volume_Å3_per_atom": 18.89, "magnetic_order": "ferromagnetic", "kind_of_order_is_decided_in_this_method": false, "net_moment_μB_per_formula_unit": 5.23, "dimensions_of_bonding": 2, "is_polar": false, "nearest_neighbours_Å": {"Mn–S": 2.32, "Nb–S": 2.46}, "neighbours": {"Mn": "6 S (1 at 2.32, 2 at 2.33 and 3 at 2.35 Å) [MnS₆ octahedron, angles 87 to 96°]", "Nb": "6 S at 2.46 Å [NbS₆ octahedron, angles 86 to 94°]", "S1": "3 Mn (1 at 2.32 and 2 at 2.33 Å)", "S2": "2 Mn at 2.35 Å and 1 Nb at 2.46 Å", "S3": "1 Mn at 2.35 Å and 2 Nb at 2.46 Å"}, "shortest_distances_of_other_pairs_Å": {"Mn–Nb": 3.3, "Mn–Mn": 3.35, "Nb–Nb": 3.35}, "lowest_mixture_of_other_formulas": [{"formula": "MnS2", "space_group": "P-3m1", "share_of_atoms": 0.611, "formation_energy_eV_per_atom": -0.8, "structure_is_by_analogy": true}, {"formula": "MnNb4S8", "space_group": "P6_3/mmc", "share_of_atoms": 0.241, "formation_energy_eV_per_atom": -1.325, "structure_is_from": "the Materials Project"}, {"formula": "NbS3", "space_group": "P2_1/m", "share_of_atoms": 0.148, "formation_energy_eV_per_atom": -0.973, "structure_is_from": "the Materials Project"}], "energy_above_that_mixture_meV_per_atom": 58}, "notes_on_the_results": {"notes": ["A learned potential took the relaxation's first steps, and DFT finished it. Its relaxation looked for no distortion of lower symmetry, except any that an order of spins or orbitals brings. A separate calculation of its harmonic phonons, in the same method, gave an imaginary mode. That may mean that the crystal would distort at 0 K, but in a metal or a magnet it can also be only an error of that calculation. These values are for the structure as given.", "Through its 6 S, Mn shares edges with 4 Mn and 2 Nb. Through its 6 S, Nb shares edges with 4 Mn and 2 Nb.", "The strongest bonds, judged by their lengths, form layers, and the shortest contact between those is S–S at 3.51 Å.", "The magnetic order is undecided, since the lowest states are too close to rank with confidence.", "Its electrons could fill whole bands, but these overlap the next by at least 0.89 eV."]}, "run_times": {"relaxation_and_ground_state": ["The learned potential PET-OMat, first guess at the structure, which DFT may not use (9 atoms): 10 s on 4 vCPUs (Intel Xeon).", "r²SCAN+rVV10 single point, 2 runs (9 atoms): 9 s (192 k-points, light settings) and 10 s (60 k-points, spin-polarised) on 4 vCPUs (AMD EPYC).", "r²SCAN+rVV10 single point, 19 runs (spin-polarised, light settings): from 6 s (9 atoms, 192 k-points) to 19 s (36 atoms, 60 k-points) on 16 vCPUs, summing to 3.5 min.", "r²SCAN+rVV10 relaxation, 5 runs (spin-polarised): from 19 s (9 atoms, 270 k-points, 6 steps) to 37 s (18 atoms, 300 k-points, 6 steps) on 16 vCPUs, summing to 2.0 min.", "r²SCAN+rVV10 single point with band energies (9 atoms, 600 k-points, bands at 386 k-points, spin-polarised): 25 s on 16 vCPUs (AMD EPYC).", "Together these used 97 vCPU-minutes."]}}